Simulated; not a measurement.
{"material": "amorphous SiO₂/largely crystalline HfO₂ with an oxide layer of 75% Be and 25% Ti", "family": "dipole layers between amorphous silica and largely crystalline hafnia", "design": {"dopant": "Ti", "codopant": "Be", "share": 75}, "added_cations_1e14_per_cm2": {"Be": 5.44, "Ti": 1.81}, "method": "Learned potentials made this structure. NEP89 quenched the two films, and PET-MAD relaxed them, and then, with every mass set to 25 u, melted the middle of the stack at 5000 K, held it at 3200 K for 4.5 ps, cooled it to 1400 K in 9 ps and then to 100 K, and relaxed it. r²SCAN at 500 eV (PAW, Γ point, dipole correction) then relaxed it for up to 12 steps, towards 0.12 eV/Å. Atoms tagged 0 stayed where the potentials put them, and those tagged 2 moved as one body. The undoped stacks' and crystalline oxides' values were calculated beforehand in the DFT code, with the same PAW files. A threshold shift is the vacuum step of a blank, which is the same stack with a layer of HfO₂, less this stack's.", "check_against_measurements": "This method missed its check: for six elements, differences between mean shifts were 0.32 V off, where 0.25 was allowed and predicting no change gives 0.44. That supports a large change's direction, and not its size. The other quantities are unchecked. No measured shift was compared for Be. Measured with Ti alone, in other stacks: about +0.25 V for 1 nm of its oxide (Maeng et al., Applied Physics Letters 96, 082905, 2010).", "limits": "There is no silicon channel, gate metal or fixed charge, and the layer was put at the interface by hand. The potentials have no explicit long-range electrostatics. PET-MAD's energies favour large dipoles more than r²SCAN's do, so it probably exaggerates differences between layers. The slab's free faces can set its gap. The melt's height is fixed by an assumed volume for each oxide, which the added thickness mostly repeats.", "note": "This is one small glass. Its step scatters from glass to glass by 0.6 to 1.2 V, depending on the layer, so only the mean of many is a prediction. A state's shares are as the DFT code divides it among the atoms, and another division would give other shares.", "zero_of_the_shifts": "The blank only adds HfO₂ to HfO₂, which should shift nothing, yet its vacuum step lies 0.26 ± 0.05 V from that of the stack with no layer, for an unknown cause. So the zero of these shifts is unsure by about that much, and those from the blank were mostly more negative than the measured ones.", "threshold_shift_of_all_cells_V": {"mean": 0.125, "standard_error": 0.074, "cells": 128, "mean_from_the_stack_with_no_layer": 0.389}, "r2SCAN": {"vacuum_step_hafnia_less_silica_eV": -1.809, "slab_gap_eV": 3.009, "highest_filled_state_shares": {"Si": 0.04, "O": 0.94, "Hf": 0.0, "Ti": 0.0, "Be": 0.02}, "lowest_empty_state_shares": {"Si": 0.01, "O": 0.19, "Hf": 0.02, "Ti": 0.77, "Be": 0.0}, "threshold_shift_V": 0.193, "largest_force_left_eV_per_angstrom": 0.118, "dopants": {"Be": {"effective_coordination_number": 2.99, "oxygen_bond_angstrom": 1.554, "share_of_its_oxygens_on_Si": 0.8, "share_of_its_oxygens_on_Hf": 0.2}, "Ti": {"effective_coordination_number": 4.93, "oxygen_bond_angstrom": 1.905, "share_of_its_oxygens_on_Si": 0.36, "share_of_its_oxygens_on_Hf": 0.73}}, "Si_O_Si_bridges": 39, "oxygens_on_one_Si": 18, "O_O_bonds": 0}, "structure_from_the_learned_potentials": {"cell_angstrom": [10.5, 10.5, 28.0], "elements": "Si O Si O O O O O O Si O O O O Si Si O Si O Si O O O O Si O Si Si O O Si O O Si Si Si O O O Si O Si O O O Si Si Si Si O O O O O O O O O O O Si Si O O Si O O Si O O O O Hf O O O O O O O O O O O Hf Hf Hf O Hf O O O O O Hf Hf O O Hf O Hf O O O Hf O O O O Hf Hf O O Hf O O O O Hf Hf O O Hf Hf O O Hf O O Hf O O O Hf Hf O O O Hf O Hf O Hf O Ti O O Be O Be O O O O O Be O Be Be Ti Be O", "tags": "111010101100101011100001100001100000100110101101111001101110001000011100111121222112111212221112212122221211222122212111211211122111122112212222111111111111111111", "positions_angstrom": [[5.857, 9.631, 14.11], [10.032, 1.239, 10.326], [2.483, 8.624, 11.963], [9.895, 1.526, 6.341], [9.651, 3.558, 16.868], [2.95, 8.216, 5.619], [3.313, 8.192, 13.277], [3.954, 6.67, 9.044], [8.352, 4.565, 12.5], [6.245, 3.406, 14.426], [7.539, 0.433, 5.572], [5.524, 9.154, 5.544], [1.45, 7.398, 11.836], [8.316, 4.594, 7.984], [6.273, 7.973, 11.684], [4.426, 3.384, 8.867], [4.135, 5.909, 14.768], [7.28, 4.298, 9.205], [1.845, 2.238, 10.686], [0.412, 2.685, 6.884], [1.203, 8.597, 7.53], [1.874, 0.763, 8.508], [1.94, 2.366, 6.467], [7.277, 5.466, 10.242], [4.481, 7.175, 13.825], [10.326, 4.081, 6.319], [7.068, 9.426, 6.014], [8.041, 10.284, 8.614], [0.317, 2.795, 8.513], [5.718, 8.28, 10.151], [1.147, 0.389, 13.59], [9.375, 7.399, 7.564], [2.1, 6.208, 7.113], [9.219, 7.242, 5.947], [4.06, 9.236, 6.273], [2.875, 1.327, 7.318], [10.056, 0.473, 13.745], [3.12, 4.274, 8.538], [8.546, 5.795, 5.622], [8.468, 1.489, 10.719], [6.092, 9.405, 12.524], [1.636, 7.568, 6.34], [6.032, 3.51, 12.788], [5.764, 4.244, 8.513], [7.719, 2.937, 10.18], [9.877, 5.014, 12.853], [8.265, 1.59, 6.449], [4.307, 8.229, 9.36], [0.556, 6.797, 10.662], [4.507, 3.06, 10.467], [7.746, 0.098, 10.175], [0.289, 7.352, 5.414], [3.415, 0.221, 6.274], [5.397, 8.2, 14.705], [3.227, 8.81, 10.495], [9.588, 9.929, 8.278], [5.281, 6.846, 12.431], [8.175, 1.801, 12.276], [7.129, 2.08, 14.661], [7.849, 1.303, 8.028], [10.303, 8.498, 8.328], [2.657, 5.803, 8.588], [1.442, 5.902, 9.652], [7.112, 9.356, 7.646], [8.732, 4.411, 6.44], [4.313, 8.902, 7.824], [8.168, 8.371, 5.412], [0.9, 1.69, 9.537], [1.691, 10.002, 12.349], [10.419, 8.038, 9.854], [4.19, 2.051, 7.964], [7.878, 3.098, 5.948], [5.999, 7.172, 18.505], [3.192, 0.782, 16.898], [0.747, 5.909, 18.924], [4.752, 0.315, 14.404], [0.788, 4.226, 22.586], [4.382, 3.227, 18.093], [4.29, 4.227, 22.587], [0.789, 9.476, 22.587], [9.541, 1.817, 20.577], [4.226, 0.704, 19.03], [9.64, 6.136, 16.792], [7.79, 9.475, 22.586], [7.919, 4.809, 16.985], [4.157, 4.849, 16.516], [7.612, 9.869, 17.267], [4.291, 9.475, 22.587], [2.623, 7.286, 18.495], [6.04, 9.792, 20.767], [6.038, 1.819, 20.578], [9.541, 9.792, 20.766], [0.878, 8.398, 18.528], [0.7, 7.888, 15.513], [9.54, 7.447, 18.467], [2.539, 8.325, 22.158], [4.286, 7.035, 22.524], [0.855, 3.215, 18.736], [9.541, 3.076, 22.16], [7.091, 4.529, 15.181], [4.29, 5.66, 21.057], [7.792, 4.226, 22.588], [7.792, 7.034, 22.527], [4.291, 1.785, 22.534], [9.573, 1.974, 18.223], [2.54, 4.544, 20.768], [2.337, 3.282, 16.532], [9.432, 8.993, 17.046], [9.541, 4.54, 20.764], [6.04, 3.075, 22.16], [9.541, 8.324, 22.158], [7.925, 0.694, 18.868], [0.79, 7.034, 22.531], [4.292, 0.413, 21.061], [2.534, 7.071, 20.573], [2.476, 5.864, 16.981], [0.791, 1.785, 22.533], [9.929, 5.885, 14.175], [3.382, 1.542, 15.102], [0.968, 9.379, 16.639], [2.542, 1.823, 20.579], [7.728, 8.422, 18.748], [0.824, 4.628, 17.337], [2.54, 3.077, 22.162], [0.747, 0.757, 18.325], [5.905, 0.644, 17.135], [2.563, 2.06, 18.352], [6.041, 4.543, 20.769], [6.041, 7.068, 20.575], [5.941, 2.045, 18.512], [7.873, 5.916, 18.814], [5.884, 8.693, 17.115], [7.526, 3.19, 18.116], [7.791, 0.41, 21.06], [0.79, 5.662, 21.057], [0.505, 3.912, 12.825], [4.757, 3.202, 15.17], [7.79, 1.784, 22.529], [0.792, 0.412, 21.06], [2.932, 8.734, 16.999], [7.792, 5.659, 21.058], [9.543, 7.068, 20.575], [6.04, 8.325, 22.157], [2.541, 9.796, 20.77], [8.456, 0.906, 14.587], [9.917, 5.924, 11.402], [4.322, 8.518, 19.006], [7.58, 3.295, 12.082], [4.246, 5.975, 18.926], [8.113, 6.001, 11.389], [7.32, 9.945, 14.891], [8.95, 0.975, 16.393], [1.956, 1.845, 13.598], [7.754, 7.443, 11.789], [1.777, 10.479, 15.039], [4.728, 3.658, 11.994], [3.257, 3.636, 12.404], [10.229, 6.763, 15.323], [3.068, 2.914, 11.056], [4.396, 9.766, 17.636], [1.814, 3.241, 12.858], [5.95, 5.688, 17.082]]}, "structure_after_r2SCAN": {"cell_angstrom": [10.5, 10.5, 28.0], "elements": "Si O Si O O O O O O Si O O O O Si Si O Si O Si O O O O Si O Si Si O O Si O O Si Si Si O O O Si O Si O O O Si Si Si Si O O O O O O O O O O O Si Si O O Si O O Si O O O O Hf O O O O O O O O O O O Hf Hf Hf O Hf O O O O O Hf Hf O O Hf O Hf O O O Hf O O O O Hf Hf O O Hf O O O O Hf Hf O O Hf Hf O O Hf O O Hf O O O Hf Hf O O O Hf O Hf O Hf O Ti O O Be O Be O O O O O Be O Be Be Ti Be O", "tags": "111010101100101011100001100001100000100110101101111001101110001000011100111121222112111212221112212122221211222122212111211211122111122112212222111111111111111111", "positions_angstrom": [[5.931, 9.773, 13.905], [10.066, 1.248, 10.336], [2.53, 8.639, 11.896], [9.895, 1.526, 6.341], [9.791, 3.654, 16.607], [2.95, 8.216, 5.619], [3.363, 8.253, 13.213], [3.954, 6.67, 9.044], [8.383, 4.59, 12.422], [6.345, 3.529, 14.292], [7.539, 0.433, 5.572], [5.524, 9.154, 5.544], [1.51, 7.396, 11.804], [8.316, 4.594, 7.984], [6.344, 8.032, 11.56], [4.426, 3.384, 8.867], [4.3, 6.008, 14.649], [7.275, 4.31, 9.192], [1.863, 2.312, 10.66], [0.412, 2.685, 6.884], [1.203, 8.597, 7.53], [1.874, 0.763, 8.508], [1.94, 2.366, 6.467], [7.257, 5.469, 10.234], [4.577, 7.28, 13.711], [10.326, 4.081, 6.319], [7.068, 9.426, 6.014], [8.041, 10.284, 8.614], [0.317, 2.795, 8.513], [5.795, 8.29, 10.026], [1.24, 0.478, 13.406], [9.375, 7.399, 7.564], [2.1, 6.208, 7.113], [9.219, 7.242, 5.947], [4.06, 9.236, 6.273], [2.875, 1.327, 7.318], [10.156, 0.57, 13.53], [3.12, 4.274, 8.538], [8.546, 5.795, 5.622], [8.501, 1.491, 10.704], [6.147, 9.498, 12.326], [1.636, 7.568, 6.34], [6.074, 3.57, 12.663], [5.764, 4.244, 8.513], [7.739, 2.952, 10.194], [9.894, 5.062, 12.764], [8.265, 1.59, 6.449], [4.344, 8.221, 9.325], [0.588, 6.83, 10.637], [4.545, 3.04, 10.45], [7.77, 0.109, 10.177], [0.289, 7.352, 5.414], [3.415, 0.221, 6.274], [5.496, 8.347, 14.53], [3.291, 8.815, 10.451], [9.588, 9.929, 8.278], [5.333, 6.932, 12.301], [8.2, 1.822, 12.263], [7.238, 2.231, 14.589], [7.849, 1.303, 8.028], [10.303, 8.498, 8.328], [2.657, 5.803, 8.588], [1.441, 5.904, 9.635], [7.112, 9.356, 7.646], [8.732, 4.411, 6.44], [4.313, 8.902, 7.824], [8.168, 8.371, 5.412], [0.923, 1.706, 9.532], [1.751, 10.036, 12.202], [10.456, 8.082, 9.856], [4.19, 2.051, 7.964], [7.878, 3.098, 5.948], [6.167, 7.299, 18.258], [3.353, 0.861, 16.661], [0.896, 5.99, 18.676], [4.851, 0.473, 14.184], [0.943, 4.306, 22.322], [4.515, 3.304, 17.888], [4.445, 4.306, 22.322], [0.944, 9.555, 22.322], [9.696, 1.897, 20.313], [4.382, 0.777, 18.777], [9.783, 6.247, 16.573], [7.944, 9.554, 22.322], [8.075, 4.92, 16.739], [4.322, 4.967, 16.401], [7.768, 9.976, 17.006], [4.446, 9.554, 22.322], [2.755, 7.381, 18.236], [6.195, 9.872, 20.502], [6.193, 1.899, 20.313], [9.696, 9.871, 20.502], [1.024, 8.492, 18.297], [0.849, 7.988, 15.283], [9.685, 7.548, 18.227], [2.694, 8.404, 21.893], [4.441, 7.114, 22.26], [0.998, 3.296, 18.486], [9.696, 3.155, 21.895], [7.206, 4.693, 14.961], [4.445, 5.74, 20.792], [7.947, 4.305, 22.323], [7.947, 7.113, 22.263], [4.446, 1.865, 22.269], [9.712, 2.06, 17.937], [2.694, 4.624, 20.504], [2.461, 3.324, 16.284], [9.572, 9.08, 16.8], [9.696, 4.619, 20.5], [6.195, 3.154, 21.896], [9.696, 8.404, 21.894], [8.065, 0.798, 18.609], [0.945, 7.113, 22.266], [4.446, 0.492, 20.797], [2.689, 7.15, 20.309], [2.601, 5.943, 16.75], [0.946, 1.864, 22.268], [9.957, 6.004, 14.028], [3.465, 1.706, 14.908], [1.101, 9.479, 16.414], [2.697, 1.902, 20.314], [7.88, 8.532, 18.508], [0.967, 4.702, 17.087], [2.695, 3.156, 21.897], [0.889, 0.831, 18.051], [6.05, 0.74, 16.882], [2.702, 2.132, 18.105], [6.196, 4.622, 20.504], [6.196, 7.148, 20.31], [6.099, 2.128, 18.254], [8.037, 6.014, 18.578], [6.047, 8.8, 16.875], [7.662, 3.295, 17.851], [7.946, 0.49, 20.795], [0.944, 5.741, 20.793], [0.509, 3.95, 12.783], [4.881, 3.326, 15.05], [7.945, 1.863, 22.264], [0.946, 0.492, 20.796], [3.075, 8.825, 16.759], [7.947, 5.739, 20.793], [9.698, 7.147, 20.311], [6.195, 8.405, 21.892], [2.696, 9.876, 20.505], [8.539, 1.038, 14.319], [9.929, 5.945, 11.315], [4.468, 8.591, 18.753], [7.598, 3.343, 11.957], [4.386, 6.039, 18.628], [8.138, 6.034, 11.334], [7.413, 10.079, 14.643], [9.088, 1.066, 16.144], [2.055, 1.92, 13.382], [7.819, 7.492, 11.698], [1.867, 10.619, 14.865], [4.755, 3.74, 11.914], [3.278, 3.791, 12.309], [10.352, 6.885, 15.139], [3.108, 2.954, 11.021], [4.544, 9.858, 17.382], [1.839, 3.334, 12.727], [6.132, 5.82, 16.87]]}, "run_times": ["melt and quench of 2 cells with the learned potential PET-MAD, 64 runs (162 atoms): 3,351 to 7,059 s each on 4 vCPUs (AMD EPYC).", "r²SCAN relaxation, 128 runs (162 atoms): 124 to 1,234 s each on 16 vCPUs (AMD EPYC, Intel Xeon).", "HSE06 single point, 4 runs (162 atoms): 381 to 1,154 s each on 16 vCPUs (AMD EPYC, Intel Xeon)."]}